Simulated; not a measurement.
{"formula": "La2Ni4CuSn3", "space_group": "P-4m2", "property": "plasma frequency and Fermi velocity", "method": {"name": "r²SCAN", "program": "The DFT code and BoltzTraP2 26.3.1", "known_error": "In our tests on 28 metals, its plasma frequencies missed the measured ones by 13% in the median and were mostly too high, most of all in the magnets Fe and FeSn, at 1.7 and 2.6 times the measured."}, "notes": ["BoltzTraP2 interpolated the bands from 660 irreducible k-points. The sums over the Fermi surface are at 300 K, without spin–orbit coupling. The plasma frequency is Drude's, unscreened. All electrons are taken to have one mean free path λ, which isn't calculated. Correlations that make electrons heavier are left out."], "structure": {"cell": {"a": 4.409, "c": 9.988}, "sites": [["La", "2g", 0, 0.5, 0.2522], ["Ni", "1a", 0, 0, 0], ["Ni", "1b", 0.5, 0.5, 0], ["Ni", "2g", 0, 0.5, 0.6207], ["Cu", "1c", 0.5, 0.5, 0.5], ["Sn", "1d", 0, 0, 0.5], ["Sn", "2g", 0, 0.5, 0.8733]], "relaxed_in": "r²SCAN", "starting_structure": "a calculated one from the Alexandria database"}, "values": {"plasma_frequency_eV": 3.74, "rms_fermi_velocity_1e5_m_per_s": 3.83, "resistivity_times_mean_free_path_1e-16_ohm_m2": 14.5, "lowest_plasma_frequency_eV": 2.83, "highest_plasma_frequency_eV": 4.12, "resistivity_times_mean_free_path_along_best_axis_1e-16_ohm_m2": 12.0, "resistivity_times_mean_free_path_along_worst_axis_1e-16_ohm_m2": 24.9}, "ground_state": {"method": "r²SCAN", "program": "dft", "energy_above_hull_meV_per_atom": 48, "magnetic_order": "none"}, "notes_on_the_results": {"notes": ["The plasma frequency is 4.12 eV in the ab plane and 2.83 along c, with a root mean square of 3.74. On their own k-mesh, these sums have 0.71 states per eV and atom at the Fermi level.", "The resistivity times λ is 12.0 × 10⁻¹⁶ Ω m² in the ab plane and 24.9 along c, with a harmonic mean of 14.5."]}, "run_times": {"this_property": ["r²SCAN single point with band energies (10 atoms, 256 k-points, bands at 50 k-points): 41 s on 4 vCPUs (Intel Xeon).", "r²SCAN single point with band energies, 6 runs (10 atoms, 256 k-points): from 18 s (bands at 126 k-points) to 56 s (bands at 660 k-points) on 16 vCPUs (Intel Xeon), summing to 4.0 min.", "BoltzTraP2, band interpolation and Boltzmann transport, 4 runs (10 atoms, 7 bands): from 3 s (50 irreducible k-points) to 6 s (660 irreducible k-points) on 4 vCPUs (AMD EPYC), summing to 18 s.", "Together these used 67 vCPU-minutes."]}}